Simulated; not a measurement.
{"material": "Ti₃Cu₄ on Ge(110)", "family": "metallic compounds on silicon and germanium", "design": {"semiconductor": "Ge", "face": "(110)", "contact": "Ti3Cu4"}, "name": "Ti₃Cu₄ on Ge(110)", "semiconductor": "Ge", "semiconductor_face": "(110)", "contact": "Ti3Cu4", "contact_structure": "relaxed from COD 1525233", "contact_space_group": "I4/mmm", "spin": "none, so any magnetic order is left out", "terminating_element": null, "segregated_element": null, "method": "Periodic cells of alternating semiconductor and contact, each with two interfaces and its own orientation of the contact, which takes the strain. The learned potential PET-MAD chose each cell's endings and arrangement. Our DFT code then relaxed all but the semiconductor's middle in r²SCAN (PAW, 480 eV). A barrier joins r²SCAN's Fermi level to the bulk's HSE06 band edges through the electrostatic potential in that middle, with spin–orbit coupling in the valence edge. It and the interface energy are means of the cell's two interfaces. The interface energy is against the bulk semiconductor and the strained contact, whose strain energy is the learned potential's, at the chemical potentials given, which are in the middle of any range that is left free, and against the pure element for any added atoms. That with no reservoir has each cell at the potentials that favour it least, of those that the two crystals allow. A relaxation has settled once its forces are under 0.12 eV/Å and the next step promises under 0.03 eV, or once they are under 0.35 eV/Å and two steps have gained under 0.03 eV.", "check_against_measurements": {"summary": "This method failed its comparison with measurements on such contacts. Against published barriers of 12 compound contacts on Si and Ge, half of them sputtered nitrides and most with one reading, it was 0.30 eV off (root mean square). The difference between two contacts was 0.36 eV off, which is worse than the 0.26 eV of predicting none, and had the right sign in only 7 of 18 pairs that differ by 0.2 eV or more. Three of the nitrides, including the worst miss, had an amorphous layer at the interface, which the calculation lacks, but it fails without them too. SiGe and interface energies are unchecked. So these values are this method's, and aren't known to be a real contact's.", "properties": {}}, "known_limit": "In the comparison with measurements, six of the seven contacts on Ge whose electron barriers were calculated under 0.35 eV measure 0.49 to 0.60 eV. So a low calculated electron barrier on Ge, or a high one for holes, is probably not a real contact's.", "notes": ["every interface is clean and at 0 K; the search lets the outer 3 to 4 Å of each crystal mix, which for a reactive metal can take up most or all of the contact, as that may be only 11 Å thick", "the search is short and can miss the lowest arrangement, and the barriers have no image lowering or band bending", "the k-mesh is shifted to leave out the zone's centre, so states at a band's very edge aren't sampled; a negative barrier means that the Fermi level lies in the band, and its size is rough", "VASP supplied the band edges' small steps from the k-mesh to the true extrema, and the spin–orbit shift"], "caution": "Some of these results are doubtful; see the notes after them.", "electron_barrier_eV": 0.47, "hole_barrier_eV": 0.18, "hse06_band_gap_eV": 0.65, "interface_energy_J_per_m2": -0.1, "interface_energy_with_no_reservoir_J_per_m2": 0.19, "values_are": "means over the cells", "cells_without_a_result": 0, "barrier_standard_error_eV": 0.08, "barrier_standard_error_is": "from the 0.14 eV by which such a contact's cells usually scatter", "chemical_potentials_against_the_elements_eV": {"Ge": 0.0, "Ti": -0.16, "Cu": -0.12}, "cells": [{"contact_face": "(001)", "contact_strains_percent": [1.8, -4.0], "area_angstrom2": 113.9, "formula": "Cu72Ge131Ti76", "electron_barrier_eV": 0.55, "hole_barrier_eV": 0.11, "interface_energy_J_per_m2": -0.16, "rough_electron_barriers_at_the_semiconductors_upper_and_lower_faces_from_the_field_in_its_middle_eV": [0.49, 0.6], "depth_of_the_deepest_atom_whose_bonding_differs_from_the_bulks_angstrom": 4.1, "k_mesh": [4, 2, 1], "largest_force_eV_per_angstrom": 0.058, "relaxation_settled": true, "thickest_mixed_layer_angstrom": 3.9, "contact_atoms": 148, "contact_atoms_over_3.6_angstrom_from_the_semiconductors": 86, "structure_from_the_learned_potential": {"lattice_angstrom": [[-8.027, 5.676, 0.0], [-4.013, -11.351, 0.0], [-3.601, 1.134, 42.877]], "species": ["Cu", "Cu", "Cu", "Cu", "Cu", "Cu", "Cu", "Cu", "Cu", "Cu", "Cu", "Cu", "Cu", "Cu", "Cu", "Cu", "Cu", "Cu", "Cu", "Cu", "Cu", "Cu", "Ti", "Ti", "Cu", "Cu", "Ti", "Ti", "Ge", "Ge", "Ti", "Ge", "Ti", "Ti", "Ge", "Ge", "Ge", "Ge", "Ge", "Ge", "Ti", "Ti", "Ti", "Ti", "Ti", "Ge", "Ti", "Ge", "Ge", "Ge", "Ti", "Ge", "Ge", "Ge", "Ge", "Ge", "Ge", "Ge", "Ge", "Ge", "Ge", "Ge", "Ge", "Ge", "Ge", "Ge", "Ge", "Ge", "Ge", "Ge", "Ge", "Ge", "Ge", "Ge", "Ge", "Ge", "Ge", "Ge", "Ge", "Ge", "Ge", "Ge", "Ge", "Ge", "Ge", "Ge", "Ge", "Ge", "Ge", "Ge", "Ge", "Ge", "Ge", "Ge", "Ge", "Ge", "Ge", "Ge", "Ge", "Ge", "Ge", "Ge", "Ge", "Ge", "Ge", "Ge", "Ge", "Ge", "Ge", "Ge", "Ge", "Ge", "Ge", "Ge", "Ge", "Ge", "Ge", "Ge", "Ge", "Ge", "Ge", "Ge", "Ge", "Ge", "Ge", "Ge", "Ge", "Ge", "Ge", "Ge", "Ge", "Ge", "Ge", "Ge", "Ge", "Ge", "Ge", "Ge", "Ge", "Ge", "Ge", "Ge", "Ge", "Ge", "Ge", "Ge", "Ge", "Ge", "Ge", "Ge", "Ge", "Ge", "Ge", "Ti", "Ge", "Ge", "Ti", "Ge", "Ge", "Ti", "Ge", "Ge", "Ge", "Ge", "Ti", "Ti", "Ti", "Ti", "Ti", "Ge", "Ge", "Ge", "Ti", "Ti", "Ti", "Ti", "Ge", "Ti", "Ge", "Ti", "Ge", "Ge", "Ge", "Ti", "Ti", "Ti", "Ti", "Ti", "Ti", "Ti", "Ti", "Ti", "Ti", "Ti", "Ti", "Cu", "Cu", "Cu", "Cu", "Cu", "Cu", "Cu", "Cu", "Cu", "Cu", "Cu", "Cu", "Cu", "Cu", "Cu", "Cu", "Cu", "Cu", "Cu", "Cu", "Cu", "Cu", "Cu", "Cu", "Ti", "Ti", "Ti", "Ti", "Ti", "Ti", "Ti", "Ti", "Ti", "Ti", "Ti", "Ti", "Cu", "Cu", "Cu", "Cu", "Cu", "Cu", "Cu", "Cu", "Cu", "Cu", "Cu", "Cu", "Cu", "Cu", "Cu", "Cu", "Cu", "Cu", "Cu", "Cu", "Cu", "Cu", "Cu", "Cu", "Ti", "Ti", "Ti", "Ti", "Ti", "Ti", "Ti", "Ti", "Ti", "Ti", "Ti", "Ti", "Ti", "Ti", "Ti", "Ti", "Ti", "Ti", "Ti", "Ti", "Ti", "Ti", "Ti", "Ti"], "cartesian_positions_angstrom": [[-7.843, 4.425, -15.341], [-5.0, 3.373, -15.557], [-2.653, -0.23, -15.329], [-4.876, -6.345, -15.443], [-3.92, -3.247, -15.352], [-8.983, 1.371, -15.239], [-9.63, -1.189, -15.4], [-6.825, -2.394, -15.239], [-5.72, -8.881, -15.559], [-5.747, 0.767, -15.324], [-8.041, -5.194, -15.215], [-10.933, -4.559, -15.028], [-1.833, -2.278, -14.141], [-3.804, 1.784, -14.155], [-4.918, -1.185, -14.084], [-7.111, 2.459, -14.039], [-3.432, -7.983, -14.178], [-5.797, -4.539, -14.126], [-6.97, -7.194, -14.159], [-3.091, -5.287, -14.056], [-9.034, -3.132, -14.054], [-7.473, -0.229, -13.914], [-0.261, -0.756, -12.798], [-9.504, -6.919, -13.391], [-2.928, -0.204, -12.958], [-4.978, -6.71, -12.859], [-3.771, -3.204, -12.833], [-5.438, -9.412, -13.175], [-9.567, -1.002, -12.866], [-10.773, -4.464, -12.572], [-5.554, 1.032, -12.369], [-8.066, -4.896, -12.7], [-6.719, -2.641, -12.537], [-8.999, 1.592, -12.286], [-3.688, 3.065, -11.899], [-6.915, 3.124, -11.579], [-2.029, -1.759, -11.268], [-4.694, -1.167, -11.512], [-5.369, -4.72, -11.618], [-7.506, -0.595, -11.274], [-9.322, -2.922, -11.125], [-3.236, -6.01, -10.91], [-2.177, 1.146, -10.685], [-6.222, -6.959, -10.157], [-9.417, -6.118, -10.618], [-4.141, -8.394, -11.165], [-3.799, -3.052, -9.959], [-7.345, -4.322, -10.075], [-4.583, 0.798, -9.72], [-1.585, -4.487, -9.711], [-7.095, 1.403, -9.683], [-9.884, -1.588, -9.011], [-9.95, -4.198, -8.751], [-7.957, 4.243, -8.018], [-4.956, -5.085, -8.961], [-4.154, -1.218, -8.141], [-7.699, -0.809, -8.288], [0.102, 0.163, -9.919], [-8.013, -6.937, -8.177], [-6.159, -2.848, -8.098], [-1.983, -2.767, -7.958], [-6.129, -8.87, -8.305], [-5.843, 2.849, -8.003], [-12.128, -1.604, -7.978], [-6.02, -4.257, -6.02], [-6.02, 1.419, -6.02], [-2.007, -4.257, -6.02], [-2.007, 1.419, -6.02], [-10.033, -4.257, -6.02], [-4.013, 0.0, -6.02], [-8.027, -5.676, -6.02], [0.0, 0.0, -6.02], [-4.013, -5.676, -6.02], [-8.027, 0.0, -6.02], [-4.013, -1.419, -4.013], [-8.027, -7.095, -4.013], [-8.027, 4.257, -4.013], [-4.013, -7.095, -4.013], [-8.027, -1.419, -4.013], [-6.02, -8.514, -4.013], [-6.02, -2.838, -4.013], [-10.033, -2.838, -4.013], [-2.007, -2.838, -4.013], [-6.02, 2.838, -4.013], [-2.007, 1.419, -2.007], [-6.02, -4.257, -2.007], [-10.033, -4.257, -2.007], [-2.007, -4.257, -2.007], [-6.02, 1.419, -2.007], [-4.013, -5.676, -2.007], [-4.013, 0.0, -2.007], [-8.027, 0.0, -2.007], [0.0, 0.0, -2.007], [-8.027, -5.676, -2.007], [-4.013, -7.095, 0.0], [-4.013, -1.419, 0.0], [-8.027, -1.419, 0.0], [-8.027, 4.257, 0.0], [-8.027, -7.095, 0.0], [-2.007, -2.838, 0.0], [-6.02, -8.514, 0.0], [-6.02, 2.838, 0.0], [-10.033, -2.838, 0.0], [-6.02, -2.838, 0.0], [-2.007, -4.257, 2.007], [-2.007, 1.419, 2.007], [-6.02, 1.419, 2.007], [-10.033, -4.257, 2.007], [-6.02, -4.257, 2.007], [0.0, 0.0, 2.007], [-4.013, -5.676, 2.007], [-8.027, -5.676, 2.007], [-8.027, 0.0, 2.007], [-4.013, 0.0, 2.007], [-8.027, 4.257, 4.013], [-4.013, -7.095, 4.013], [-8.027, -7.095, 4.013], [-8.027, -1.419, 4.013], [-4.013, -1.419, 4.013], [-10.033, -2.838, 4.013], [-2.007, -2.838, 4.013], [-6.02, -2.838, 4.013], [-6.02, 2.838, 4.013], [-6.02, -8.514, 4.013], [-10.033, -4.257, 6.02], [-2.007, -4.257, 6.02], [-6.02, -4.257, 6.02], [-6.02, 1.419, 6.02], [-2.007, 1.419, 6.02], [-8.027, 0.0, 6.02], [0.0, 0.0, 6.02], [-4.013, 0.0, 6.02], [-8.027, -5.676, 6.02], [-4.013, -5.676, 6.02], [-7.96, -7.158, 7.949], [-5.956, -8.527, 8.02], [-10.009, -2.768, 7.957], [-3.993, -7.087, 7.986], [-1.993, -2.828, 8.064], [-6.014, 2.839, 8.047], [-5.952, -2.922, 8.073], [-7.933, -1.435, 8.095], [-8.011, 4.337, 8.135], [-4.039, -1.386, 8.222], [-10.381, -4.812, 9.237], [-7.968, -5.583, 9.812], [-1.934, -4.442, 9.963], [-2.162, 1.571, 10.127], [-5.998, 1.382, 10.074], [-3.932, -5.929, 10.143], [-5.822, -4.234, 10.204], [-0.452, -0.236, 10.421], [-7.878, -0.221, 10.29], [-3.467, -8.531, 10.864], [-4.776, -0.894, 10.75], [-8.984, -2.885, 11.371], [-10.068, -5.441, 11.633], [-8.031, -7.275, 11.619], [-6.306, 3.099, 11.922], [-4.095, 1.536, 11.992], [-2.288, -3.246, 12.093], [-2.668, -0.672, 12.234], [-5.704, -8.576, 12.272], [-2.311, -6.673, 12.471], [-7.55, -4.728, 12.359], [-4.833, -3.065, 12.451], [-8.162, 1.239, 12.595], [-7.117, -1.473, 12.682], [-8.153, 4.505, 12.993], [-3.67, -9.951, 13.197], [-5.312, -5.583, 13.198], [-9.72, -5.84, 14.19], [-7.215, -7.208, 14.114], [-9.387, -3.095, 14.13], [-3.082, -4.927, 14.23], [-1.92, 0.828, 14.257], [-4.993, -1.119, 14.241], [-4.294, -7.709, 14.297], [-6.585, -3.606, 14.449], [-2.36, -2.144, 14.486], [-8.608, -0.408, 14.567], [-4.244, 1.837, 14.787], [-7.668, 2.652, 14.777], [-6.375, 0.608, 15.811], [-11.411, -4.146, 15.887], [-8.289, -4.903, 16.08], [-5.412, -5.828, 15.988], [-5.551, 3.64, 16.078], [-4.39, -3.085, 16.042], [-0.442, -0.997, 16.098], [-7.504, -2.062, 16.209], [-2.395, -6.92, 16.169], [-1.492, -4.15, 16.243], [-3.58, -0.306, 16.263], [-6.204, -8.624, 16.264], [-7.538, 2.521, 17.538], [-4.216, -7.721, 17.566], [-7.594, -6.908, 17.546], [-4.244, 1.83, 17.588], [-9.624, -3.215, 17.571], [-2.245, -2.056, 17.582], [-3.566, -5.047, 17.592], [-10.249, -5.78, 17.593], [-6.247, -3.902, 17.634], [-5.621, -1.279, 17.639], [-1.635, 0.654, 17.599], [-8.159, -0.103, 17.661], [-6.24, -8.618, 18.862], [-3.637, -9.789, 18.741], [-8.249, -4.864, 18.814], [-3.611, -0.306, 18.857], [-0.233, -1.096, 18.771], [-5.58, 3.514, 18.798], [-4.231, -2.976, 18.799], [-1.544, -4.091, 18.859], [-6.176, 0.838, 18.742], [-5.588, -6.002, 18.748], [-2.169, -6.748, 18.795], [-7.655, -2.237, 18.851], [-4.313, 1.737, 20.219], [-1.506, 0.664, 20.208], [-10.377, -5.841, 20.225], [-5.545, -1.225, 20.229], [-2.33, -2.08, 20.229], [-7.479, 2.572, 20.189], [-6.337, -3.982, 20.242], [-3.483, -4.995, 20.221], [-8.29, -0.176, 20.253], [-7.505, -6.855, 20.221], [-4.29, -7.727, 20.192], [-9.575, -3.122, 20.222], [-6.218, -8.637, 21.584], [-3.62, -9.761, 21.623], [-8.305, -4.874, 21.627], [-3.619, -0.314, 21.602], [-0.259, -1.12, 21.605], [-5.56, 3.515, 21.61], [-4.292, -3.0, 21.627], [-1.521, -4.072, 21.617], [-6.226, 0.821, 21.631], [-5.535, -5.964, 21.629], [-2.2, -6.75, 21.625], [-7.631, -2.228, 21.633], [-4.246, 1.775, 22.845], [-1.594, 0.608, 22.83], [-10.325, -5.814, 22.871], [-5.627, -1.27, 22.861], [-2.316, -2.058, 22.867], [-7.537, 2.545, 22.868], [-6.327, -3.952, 22.9], [-3.494, -5.01, 22.882], [-8.254, -0.138, 22.884], [-7.521, -6.891, 22.858], [-4.205, -7.672, 22.842], [-9.6, -3.15, 22.885], [-6.317, -8.708, 24.225], [-3.486, -9.692, 24.306], [-8.392, -4.971, 24.363], [-3.516, -0.257, 24.29], [-0.404, -1.154, 24.307], [-5.429, 3.562, 24.308], [-4.419, -3.059, 24.347], [-1.43, -4.007, 24.346], [-6.363, 0.747, 24.346], [-5.384, -5.904, 24.362], [-2.332, -6.825, 24.376], [-7.512, -2.136, 24.38], [-4.333, 1.684, 26.001], [-1.484, 0.751, 25.993], [-10.526, -5.872, 26.047], [-5.467, -1.166, 26.109], [-2.526, -2.088, 26.07], [-7.384, 2.64, 26.031], [-6.466, -4.015, 26.078], [-3.31, -4.929, 26.111], [-8.405, -0.165, 26.139], [-7.26, -6.946, 26.065], [-4.406, -7.819, 26.092], [-9.489, -3.123, 26.097]]}, "structure_relaxed_in_r2scan": {"lattice_angstrom": [[-8.027, 5.676, 0.0], [-4.013, -11.351, 0.0], [-3.596, 1.126, 42.9]], "species": ["Cu", "Cu", "Cu", "Cu", "Cu", "Cu", "Cu", "Cu", "Cu", "Cu", "Cu", "Cu", "Cu", "Cu", "Cu", "Cu", "Cu", "Cu", "Cu", "Cu", "Cu", "Cu", "Ti", "Ti", "Cu", "Cu", "Ti", "Ti", "Ge", "Ge", "Ti", "Ge", "Ti", "Ti", "Ge", "Ge", "Ge", "Ge", "Ge", "Ge", "Ti", "Ti", "Ti", "Ti", "Ti", "Ge", "Ti", "Ge", "Ge", "Ge", "Ti", "Ge", "Ge", "Ge", "Ge", "Ge", "Ge", "Ge", "Ge", "Ge", "Ge", "Ge", "Ge", "Ge", "Ge", "Ge", "Ge", "Ge", "Ge", "Ge", "Ge", "Ge", "Ge", "Ge", "Ge", "Ge", "Ge", "Ge", "Ge", "Ge", "Ge", "Ge", "Ge", "Ge", "Ge", "Ge", "Ge", "Ge", "Ge", "Ge", "Ge", "Ge", "Ge", "Ge", "Ge", "Ge", "Ge", "Ge", "Ge", "Ge", "Ge", "Ge", "Ge", "Ge", "Ge", "Ge", "Ge", "Ge", "Ge", "Ge", "Ge", "Ge", "Ge", "Ge", "Ge", "Ge", "Ge", "Ge", "Ge", "Ge", "Ge", "Ge", "Ge", "Ge", "Ge", "Ge", "Ge", "Ge", "Ge", "Ge", "Ge", "Ge", "Ge", "Ge", "Ge", "Ge", "Ge", "Ge", "Ge", "Ge", "Ge", "Ge", "Ge", "Ge", "Ge", "Ge", "Ge", "Ge", "Ge", "Ge", "Ge", "Ge", "Ge", "Ti", "Ge", "Ge", "Ti", "Ge", "Ge", "Ti", "Ge", "Ge", "Ge", "Ge", "Ti", "Ti", "Ti", "Ti", "Ti", "Ge", "Ge", "Ge", "Ti", "Ti", "Ti", "Ti", "Ge", "Ti", "Ge", "Ti", "Ge", "Ge", "Ge", "Ti", "Ti", "Ti", "Ti", "Ti", "Ti", "Ti", "Ti", "Ti", "Ti", "Ti", "Ti", "Cu", "Cu", "Cu", "Cu", "Cu", "Cu", "Cu", "Cu", "Cu", "Cu", "Cu", "Cu", "Cu", "Cu", "Cu", "Cu", "Cu", "Cu", "Cu", "Cu", "Cu", "Cu", "Cu", "Cu", "Ti", "Ti", "Ti", "Ti", "Ti", "Ti", "Ti", "Ti", "Ti", "Ti", "Ti", "Ti", "Cu", "Cu", "Cu", "Cu", "Cu", "Cu", "Cu", "Cu", "Cu", "Cu", "Cu", "Cu", "Cu", "Cu", "Cu", "Cu", "Cu", "Cu", "Cu", "Cu", "Cu", "Cu", "Cu", "Cu", "Ti", "Ti", "Ti", "Ti", "Ti", "Ti", "Ti", "Ti", "Ti", "Ti", "Ti", "Ti", "Ti", "Ti", "Ti", "Ti", "Ti", "Ti", "Ti", "Ti", "Ti", "Ti", "Ti", "Ti"], "cartesian_positions_angstrom": [[-7.801, 4.432, -15.297], [-4.998, 3.377, -15.556], [-2.745, -0.276, -15.313], [-4.864, -6.313, -15.386], [-3.892, -3.226, -15.35], [-8.954, 1.385, -15.231], [-9.668, -1.203, -15.378], [-6.819, -2.366, -15.242], [-5.747, -8.84, -15.568], [-5.79, 0.741, -15.324], [-8.01, -5.146, -15.215], [-10.837, -4.475, -15.109], [-1.781, -2.289, -14.141], [-3.871, 1.756, -14.119], [-4.943, -1.175, -14.068], [-7.069, 2.454, -14.013], [-3.436, -7.979, -14.099], [-5.779, -4.481, -14.115], [-6.996, -7.198, -14.158], [-3.062, -5.244, -14.036], [-8.973, -3.086, -14.016], [-7.5, -0.234, -13.909], [-0.217, -0.816, -12.713], [-9.481, -6.956, -13.35], [-2.907, -0.26, -12.936], [-5.03, -6.74, -12.85], [-3.759, -3.164, -12.816], [-5.475, -9.468, -13.226], [-9.563, -0.975, -12.86], [-10.791, -4.461, -12.63], [-5.61, 0.933, -12.313], [-8.044, -4.923, -12.751], [-6.706, -2.589, -12.538], [-8.933, 1.606, -12.283], [-3.708, 3.019, -11.888], [-6.854, 3.081, -11.469], [-1.989, -1.805, -11.224], [-4.678, -1.201, -11.451], [-5.349, -4.731, -11.649], [-7.536, -0.616, -11.216], [-9.369, -2.926, -11.136], [-3.23, -6.064, -10.927], [-2.178, 1.129, -10.67], [-6.244, -6.941, -10.197], [-9.41, -6.074, -10.65], [-4.163, -8.438, -11.194], [-3.785, -3.07, -9.941], [-7.361, -4.342, -10.175], [-4.614, 0.826, -9.708], [-1.584, -4.504, -9.719], [-7.109, 1.36, -9.547], [-9.963, -1.654, -8.995], [-9.94, -4.227, -8.737], [-7.976, 4.229, -8.007], [-4.954, -5.109, -8.978], [-4.168, -1.195, -8.156], [-7.77, -0.89, -8.274], [0.089, 0.136, -9.912], [-7.998, -6.902, -8.182], [-6.138, -2.869, -8.095], [-2.002, -2.78, -7.972], [-6.12, -8.898, -8.32], [-5.825, 2.891, -7.995], [-12.178, -1.596, -7.945], [-6.02, -4.257, -6.02], [-6.02, 1.419, -6.02], [-2.007, -4.257, -6.02], [-2.007, 1.419, -6.02], [-10.033, -4.257, -6.02], [-4.013, 0.0, -6.02], [-8.027, -5.676, -6.02], [0.0, 0.0, -6.02], [-4.013, -5.676, -6.02], [-8.027, 0.0, -6.02], [-4.013, -1.419, -4.013], [-8.027, -7.095, -4.013], [-8.027, 4.257, -4.013], [-4.013, -7.095, -4.013], [-8.027, -1.419, -4.013], [-6.02, -8.514, -4.013], [-6.02, -2.838, -4.013], [-10.033, -2.838, -4.013], [-2.007, -2.838, -4.013], [-6.02, 2.838, -4.013], [-2.007, 1.419, -2.007], [-6.02, -4.257, -2.007], [-10.033, -4.257, -2.007], [-2.007, -4.257, -2.007], [-6.02, 1.419, -2.007], [-4.013, -5.676, -2.007], [-4.013, 0.0, -2.007], [-8.027, 0.0, -2.007], [0.0, 0.0, -2.007], [-8.027, -5.676, -2.007], [-4.013, -7.095, 0.0], [-4.013, -1.419, 0.0], [-8.027, -1.419, 0.0], [-8.027, 4.257, 0.0], [-8.027, -7.095, 0.0], [-2.007, -2.838, 0.0], [-6.02, -8.514, 0.0], [-6.02, 2.838, 0.0], [-10.033, -2.838, 0.0], [-6.02, -2.838, 0.0], [-2.007, -4.257, 2.007], [-2.007, 1.419, 2.007], [-6.02, 1.419, 2.007], [-10.033, -4.257, 2.007], [-6.02, -4.257, 2.007], [0.0, 0.0, 2.007], [-4.013, -5.676, 2.007], [-8.027, -5.676, 2.007], [-8.027, 0.0, 2.007], [-4.013, 0.0, 2.007], [-8.027, 4.257, 4.013], [-4.013, -7.095, 4.013], [-8.027, -7.095, 4.013], [-8.027, -1.419, 4.013], [-4.013, -1.419, 4.013], [-10.033, -2.838, 4.013], [-2.007, -2.838, 4.013], [-6.02, -2.838, 4.013], [-6.02, 2.838, 4.013], [-6.02, -8.514, 4.013], [-10.033, -4.257, 6.02], [-2.007, -4.257, 6.02], [-6.02, -4.257, 6.02], [-6.02, 1.419, 6.02], [-2.007, 1.419, 6.02], [-8.027, 0.0, 6.02], [0.0, 0.0, 6.02], [-4.013, 0.0, 6.02], [-8.027, -5.676, 6.02], [-4.013, -5.676, 6.02], [-7.983, -7.144, 7.95], [-5.972, -8.507, 8.006], [-10.023, -2.701, 7.868], [-4.024, -7.052, 7.991], [-2.003, -2.854, 8.06], [-6.023, 2.84, 8.047], [-5.975, -2.921, 8.072], [-7.941, -1.404, 8.114], [-8.053, 4.313, 8.126], [-4.035, -1.409, 8.174], [-10.318, -4.624, 9.301], [-7.928, -5.575, 9.816], [-1.962, -4.44, 9.968], [-2.171, 1.608, 10.113], [-6.035, 1.345, 10.036], [-3.936, -5.933, 10.158], [-5.802, -4.24, 10.199], [-0.448, -0.209, 10.364], [-7.926, -0.219, 10.346], [-3.51, -8.494, 10.907], [-4.718, -0.84, 10.62], [-9.011, -2.906, 11.414], [-10.078, -5.454, 11.6], [-8.052, -7.271, 11.62], [-6.287, 3.014, 11.926], [-4.07, 1.516, 12.018], [-2.32, -3.188, 12.069], [-2.629, -0.65, 12.238], [-5.717, -8.579, 12.292], [-2.286, -6.705, 12.604], [-7.56, -4.771, 12.384], [-4.864, -3.033, 12.398], [-8.238, 1.278, 12.684], [-7.177, -1.514, 12.712], [-8.131, 4.506, 12.942], [-3.639, -9.951, 13.211], [-5.302, -5.562, 13.221], [-9.643, -5.812, 14.12], [-7.17, -7.232, 14.105], [-9.352, -3.084, 14.194], [-3.094, -4.88, 14.276], [-1.888, 0.817, 14.277], [-5.046, -1.131, 14.235], [-4.316, -7.729, 14.337], [-6.58, -3.638, 14.462], [-2.37, -2.159, 14.478], [-8.586, -0.398, 14.622], [-4.258, 1.861, 14.796], [-7.629, 2.678, 14.774], [-6.367, 0.635, 15.849], [-11.408, -4.161, 15.894], [-8.313, -4.9, 16.11], [-5.399, -5.82, 15.997], [-5.535, 3.71, 16.029], [-4.422, -3.073, 16.04], [-0.465, -1.017, 16.098], [-7.474, -2.082, 16.198], [-2.417, -6.918, 16.163], [-1.463, -4.115, 16.222], [-3.575, -0.296, 16.224], [-6.228, -8.634, 16.254], [-7.478, 2.564, 17.524], [-4.26, -7.742, 17.548], [-7.54, -6.878, 17.534], [-4.321, 1.808, 17.547], [-9.595, -3.185, 17.554], [-2.326, -2.082, 17.552], [-3.514, -5.0, 17.565], [-10.322, -5.8, 17.606], [-6.287, -3.93, 17.647], [-5.583, -1.258, 17.638], [-1.576, 0.67, 17.573], [-8.213, -0.125, 17.647], [-6.297, -8.653, 18.848], [-3.601, -9.76, 18.75], [-8.304, -4.888, 18.814], [-3.562, -0.267, 18.834], [-0.302, -1.13, 18.776], [-5.521, 3.548, 18.784], [-4.282, -2.999, 18.807], [-1.495, -4.045, 18.842], [-6.231, 0.817, 18.745], [-5.53, -5.982, 18.756], [-2.216, -6.763, 18.802], [-7.619, -2.214, 18.849], [-4.346, 1.725, 20.217], [-1.472, 0.68, 20.219], [-10.408, -5.861, 20.233], [-5.514, -1.21, 20.242], [-2.365, -2.08, 20.236], [-7.448, 2.592, 20.196], [-6.366, -3.988, 20.25], [-3.451, -4.984, 20.221], [-8.321, -0.179, 20.256], [-7.476, -6.845, 20.224], [-4.322, -7.748, 20.207], [-9.546, -3.114, 20.228], [-6.289, -8.67, 21.607], [-3.554, -9.741, 21.637], [-8.356, -4.907, 21.637], [-3.555, -0.274, 21.619], [-0.32, -1.148, 21.624], [-5.496, 3.541, 21.627], [-4.339, -3.027, 21.634], [-1.472, -4.033, 21.624], [-6.287, 0.795, 21.637], [-5.485, -5.936, 21.633], [-2.26, -6.779, 21.631], [-7.573, -2.194, 21.638], [-4.32, 1.736, 22.874], [-1.518, 0.653, 22.865], [-10.378, -5.859, 22.9], [-5.549, -1.231, 22.887], [-2.374, -2.084, 22.888], [-7.471, 2.583, 22.893], [-6.382, -3.98, 22.913], [-3.444, -4.981, 22.893], [-8.324, -0.165, 22.902], [-7.463, -6.863, 22.887], [-4.288, -7.714, 22.868], [-9.523, -3.12, 22.903], [-6.359, -8.726, 24.288], [-3.446, -9.675, 24.328], [-8.403, -4.974, 24.386], [-3.481, -0.232, 24.324], [-0.417, -1.162, 24.335], [-5.406, 3.564, 24.356], [-4.429, -3.063, 24.362], [-1.421, -3.996, 24.36], [-6.39, 0.736, 24.37], [-5.385, -5.897, 24.374], [-2.357, -6.834, 24.382], [-7.477, -2.118, 24.392], [-4.356, 1.665, 26.058], [-1.448, 0.74, 26.019], [-10.508, -5.856, 26.058], [-5.439, -1.158, 26.11], [-2.519, -2.09, 26.073], [-7.411, 2.628, 26.05], [-6.452, -4.005, 26.091], [-3.336, -4.941, 26.102], [-8.423, -0.18, 26.12], [-7.285, -6.922, 26.092], [-4.389, -7.809, 26.098], [-9.461, -3.1, 26.104]]}}, {"contact_face": "(001)", "contact_strains_percent": [5.1, -0.9], "area_angstrom2": 91.1, "formula": "Cu36Ge107Ti48", "electron_barrier_eV": 0.49, "hole_barrier_eV": 0.16, "interface_energy_J_per_m2": -0.01, "k_mesh": [4, 4, 1], "largest_force_eV_per_angstrom": 0.053, "relaxation_settled": true, "thickest_mixed_layer_angstrom": 3.3, "contact_atoms": 84, "contact_atoms_over_3.6_angstrom_from_the_semiconductors": 45, "structure_from_the_learned_potential": {"lattice_angstrom": [[8.027, 5.676, 0.0], [-8.027, 5.676, 0.0], [1.077, 1.913, 39.746]], "species": ["Cu", "Cu", "Cu", "Cu", "Cu", "Cu", "Cu", "Cu", "Cu", "Ti", "Ti", "Ti", "Ti", "Ti", "Ti", "Ti", "Ti", "Ti", "Ti", "Ti", "Ti", "Ti", "Ti", "Ti", "Ti", "Ti", "Ti", "Ge", "Ge", "Ge", "Ge", "Ge", "Ge", "Ge", "Ge", "Ti", "Ti", "Ge", "Ge", "Ge", "Ge", "Ge", "Ge", "Ge", "Ge", "Ge", "Ge", "Ge", "Ge", "Ge", "Ge", "Ge", "Ge", "Ge", "Ge", "Ge", "Ge", "Ge", "Ge", "Ge", "Ge", "Ge", "Ge", "Ge", "Ge", "Ge", "Ge", "Ge", "Ge", "Ge", "Ge", "Ge", "Ge", "Ge", "Ge", "Ge", "Ge", "Ge", "Ge", "Ge", "Ge", "Ge", "Ge", "Ge", "Ge", "Ge", "Ge", "Ge", "Ge", "Ge", "Ge", "Ge", "Ge", "Ge", "Ge", "Ge", "Ge", "Ge", "Ge", "Ge", "Ge", "Ge", "Ge", "Ge", "Ge", "Ge", "Ge", "Ge", "Ge", "Ge", "Ge", "Ge", "Ge", "Ge", "Ge", "Ge", "Ge", "Ge", "Ge", "Ge", "Ge", "Ge", "Ge", "Ge", "Ge", "Ge", "Ti", "Ti", "Ge", "Ge", "Ge", "Ge", "Ge", "Ge", "Ge", "Ge", "Ge", "Ti", "Ti", "Ti", "Ti", "Ti", "Ti", "Ti", "Ti", "Ge", "Ti", "Ti", "Ti", "Ti", "Ti", "Ti", "Ti", "Ti", "Ti", "Cu", "Cu", "Cu", "Cu", "Cu", "Cu", "Cu", "Cu", "Cu", "Cu", "Cu", "Cu", "Cu", "Cu", "Cu", "Cu", "Cu", "Cu", "Ti", "Ti", "Ti", "Ti", "Ti", "Ti", "Ti", "Ti", "Ti", "Cu", "Cu", "Cu", "Cu", "Cu", "Cu", "Cu", "Cu", "Cu"], "cartesian_positions_angstrom": [[-0.811, 0.629, -17.086], [1.882, 9.972, -17.089], [-4.249, 6.997, -17.075], [-1.648, 5.094, -17.047], [4.525, 8.155, -17.036], [1.02, 3.194, -17.018], [-2.623, 9.442, -17.029], [0.171, 7.456, -17.018], [2.726, 5.656, -16.967], [-6.542, 6.616, -15.822], [-3.922, 4.681, -15.802], [-1.245, 2.863, -15.723], [-0.339, 9.721, -15.817], [5.006, 6.0, -15.608], [3.254, 3.467, -15.569], [-2.09, 7.22, -15.579], [2.319, 7.834, -15.506], [0.533, 5.35, -15.478], [-0.579, 0.615, -14.17], [-4.409, 6.69, -14.119], [-6.246, 4.503, -14.082], [0.949, 3.044, -13.968], [-2.402, 9.508, -13.948], [-3.456, 2.652, -13.908], [-1.843, 4.939, -13.837], [0.034, 7.706, -13.803], [2.882, 5.624, -13.67], [5.28, 6.112, -12.858], [3.299, 3.118, -12.751], [-2.325, 7.282, -12.647], [0.484, 5.306, -12.712], [2.319, 8.1, -12.542], [-0.172, 10.142, -12.306], [-4.263, 4.738, -12.318], [-1.149, 2.565, -12.376], [-6.509, 6.615, -12.192], [1.958, 4.107, -10.827], [4.02, 5.713, -10.345], [2.038, 7.241, -10.161], [-2.08, 7.011, -10.175], [0.021, 5.725, -10.132], [-1.903, 1.505, -10.129], [-0.0, 11.295, -10.027], [-4.071, 5.585, -9.988], [2.061, 1.527, -9.816], [4.062, 4.351, -8.139], [-2.026, 8.469, -8.126], [-0.014, 4.299, -8.06], [-0.004, 9.884, -8.018], [2.009, 8.488, -8.027], [-2.001, 2.828, -8.047], [-4.028, 4.21, -7.984], [2.038, 2.967, -7.893], [2.007, 7.095, -6.02], [-2.007, 7.095, -6.02], [6.02, 7.095, -6.02], [-6.02, 7.095, -6.02], [-4.013, 5.676, -6.02], [0.0, 0.0, -6.02], [0.0, 5.676, -6.02], [4.013, 5.676, -6.02], [-4.013, 4.257, -4.013], [0.0, 9.932, -4.013], [0.0, 4.257, -4.013], [4.013, 4.257, -4.013], [-2.007, 8.514, -4.013], [2.007, 2.838, -4.013], [2.007, 8.514, -4.013], [-2.007, 2.838, -4.013], [-2.007, 7.095, -2.007], [-6.02, 7.095, -2.007], [2.007, 7.095, -2.007], [6.02, 7.095, -2.007], [-8.027, 5.676, -2.007], [4.013, 5.676, -2.007], [-4.013, 5.676, -2.007], [0.0, 5.676, -2.007], [0.0, 9.932, 0.0], [4.013, 4.257, 0.0], [-4.013, 4.257, 0.0], [0.0, 4.257, 0.0], [2.007, 2.838, 0.0], [-2.007, 2.838, 0.0], [-2.007, 8.514, 0.0], [2.007, 8.514, 0.0], [-6.02, 7.095, 2.007], [6.02, 7.095, 2.007], [-2.007, 7.095, 2.007], [2.007, 7.095, 2.007], [4.013, 5.676, 2.007], [0.0, 5.676, 2.007], [-8.027, 5.676, 2.007], [-4.013, 5.676, 2.007], [4.013, 4.257, 4.013], [0.0, 4.257, 4.013], [0.0, 9.932, 4.013], [-4.013, 4.257, 4.013], [-2.007, 2.838, 4.013], [2.007, 8.514, 4.013], [2.007, 2.838, 4.013], [-2.007, 8.514, 4.013], [6.02, 7.095, 6.02], [2.007, 7.095, 6.02], [-6.02, 7.095, 6.02], [-2.007, 7.095, 6.02], [0.0, 5.676, 6.02], [-4.013, 5.676, 6.02], [4.013, 5.676, 6.02], [0.0, 0.0, 6.02], [-2.002, 8.535, 7.967], [2.022, 2.905, 7.987], [4.037, 4.295, 8.013], [-4.085, 4.246, 8.024], [0.066, 9.893, 8.06], [-0.026, 4.275, 8.048], [-2.045, 2.864, 8.033], [2.028, 8.37, 8.19], [-2.161, 7.154, 9.973], [2.052, 1.595, 10.041], [-4.142, 5.62, 10.052], [-0.101, 5.716, 10.067], [-7.934, 5.731, 10.063], [6.038, 7.094, 10.047], [4.143, 5.472, 10.189], [2.034, 6.958, 10.398], [-2.917, 9.076, 11.458], [-2.458, 4.567, 11.701], [0.295, 2.285, 12.178], [2.795, 2.724, 12.357], [0.016, 4.888, 12.436], [0.51, 11.02, 12.448], [-2.246, 2.031, 12.454], [1.715, 7.088, 13.032], [-4.579, 4.313, 13.144], [-1.095, 9.231, 13.265], [4.177, 5.471, 13.367], [-3.153, 6.231, 13.652], [-5.789, 6.58, 14.142], [1.857, 4.564, 14.233], [-1.766, 3.964, 14.219], [-3.416, 8.775, 14.264], [-0.642, 6.805, 14.266], [1.254, 9.374, 14.335], [6.663, 6.012, 14.331], [3.919, 7.735, 14.372], [0.282, 2.431, 14.977], [-4.523, 4.248, 15.924], [-1.05, 9.154, 15.968], [1.617, 7.14, 15.962], [4.267, 5.39, 16.013], [-2.848, 6.645, 16.146], [-0.137, 4.75, 16.258], [2.585, 2.757, 16.264], [-7.293, 5.831, 16.285], [-2.034, 2.245, 16.304], [1.318, 9.281, 17.424], [3.711, 7.63, 17.432], [-3.183, 8.933, 17.465], [-0.625, 7.005, 17.459], [6.467, 5.669, 17.487], [2.109, 4.964, 17.493], [-2.369, 4.495, 17.543], [-5.077, 6.244, 17.542], [0.298, 2.466, 17.65], [-2.023, 2.232, 18.819], [-0.139, 4.765, 18.806], [1.591, 7.114, 18.721], [-7.308, 5.877, 18.801], [2.595, 2.798, 18.803], [4.264, 5.442, 18.716], [-4.559, 4.093, 18.719], [-2.86, 6.691, 18.753], [-0.94, 9.213, 18.7], [6.505, 5.695, 20.098], [0.281, 2.495, 20.132], [2.077, 4.998, 20.118], [1.245, 9.387, 20.073], [-5.059, 6.265, 20.102], [-3.209, 8.902, 20.067], [3.805, 7.567, 20.107], [-2.387, 4.444, 20.123], [-0.61, 6.979, 20.083], [-2.002, 2.207, 21.466], [-0.162, 4.776, 21.439], [1.621, 7.202, 21.459], [-7.313, 5.904, 21.394], [2.593, 2.807, 21.396], [4.28, 5.404, 21.453], [-4.595, 4.053, 21.47], [-2.834, 6.674, 21.394], [-0.959, 9.205, 21.441]]}, "structure_relaxed_in_r2scan": {"lattice_angstrom": [[8.027, 5.676, 0.0], [-8.027, 5.676, 0.0], [1.084, 1.918, 39.772]], "species": ["Cu", "Cu", "Cu", "Cu", "Cu", "Cu", "Cu", "Cu", "Cu", "Ti", "Ti", "Ti", "Ti", "Ti", "Ti", "Ti", "Ti", "Ti", "Ti", "Ti", "Ti", "Ti", "Ti", "Ti", "Ti", "Ti", "Ti", "Ge", "Ge", "Ge", "Ge", "Ge", "Ge", "Ge", "Ge", "Ti", "Ti", "Ge", "Ge", "Ge", "Ge", "Ge", "Ge", "Ge", "Ge", "Ge", "Ge", "Ge", "Ge", "Ge", "Ge", "Ge", "Ge", "Ge", "Ge", "Ge", "Ge", "Ge", "Ge", "Ge", "Ge", "Ge", "Ge", "Ge", "Ge", "Ge", "Ge", "Ge", "Ge", "Ge", "Ge", "Ge", "Ge", "Ge", "Ge", "Ge", "Ge", "Ge", "Ge", "Ge", "Ge", "Ge", "Ge", "Ge", "Ge", "Ge", "Ge", "Ge", "Ge", "Ge", "Ge", "Ge", "Ge", "Ge", "Ge", "Ge", "Ge", "Ge", "Ge", "Ge", "Ge", "Ge", "Ge", "Ge", "Ge", "Ge", "Ge", "Ge", "Ge", "Ge", "Ge", "Ge", "Ge", "Ge", "Ge", "Ge", "Ge", "Ge", "Ge", "Ge", "Ge", "Ge", "Ge", "Ge", "Ge", "Ge", "Ti", "Ti", "Ge", "Ge", "Ge", "Ge", "Ge", "Ge", "Ge", "Ge", "Ge", "Ti", "Ti", "Ti", "Ti", "Ti", "Ti", "Ti", "Ti", "Ge", "Ti", "Ti", "Ti", "Ti", "Ti", "Ti", "Ti", "Ti", "Ti", "Cu", "Cu", "Cu", "Cu", "Cu", "Cu", "Cu", "Cu", "Cu", "Cu", "Cu", "Cu", "Cu", "Cu", "Cu", "Cu", "Cu", "Cu", "Ti", "Ti", "Ti", "Ti", "Ti", "Ti", "Ti", "Ti", "Ti", "Cu", "Cu", "Cu", "Cu", "Cu", "Cu", "Cu", "Cu", "Cu"], "cartesian_positions_angstrom": [[-0.828, 0.611, -17.09], [1.895, 10.017, -17.118], [-4.283, 6.979, -17.088], [-1.648, 5.054, -17.073], [4.524, 8.144, -17.074], [0.985, 3.179, -17.032], [-2.618, 9.438, -17.055], [0.146, 7.462, -17.064], [2.721, 5.656, -17.005], [-6.55, 6.627, -15.786], [-3.91, 4.67, -15.813], [-1.271, 2.83, -15.705], [-0.32, 9.714, -15.833], [4.97, 5.982, -15.646], [3.228, 3.466, -15.589], [-2.086, 7.213, -15.635], [2.305, 7.849, -15.589], [0.518, 5.341, -15.532], [-0.596, 0.545, -14.15], [-4.375, 6.722, -14.15], [-6.218, 4.521, -14.127], [0.881, 3.051, -13.972], [-2.419, 9.472, -13.958], [-3.52, 2.679, -13.924], [-1.844, 4.936, -13.885], [0.041, 7.704, -13.887], [2.819, 5.663, -13.765], [5.206, 6.124, -12.908], [3.247, 3.141, -12.783], [-2.258, 7.252, -12.635], [0.455, 5.332, -12.686], [2.27, 8.127, -12.449], [-0.055, 10.037, -12.259], [-4.24, 4.762, -12.309], [-1.24, 2.513, -12.381], [-6.45, 6.633, -12.191], [1.978, 4.135, -10.819], [4.045, 5.686, -10.332], [2.086, 7.228, -10.1], [-2.07, 7.039, -10.15], [0.04, 5.751, -10.1], [-1.876, 1.484, -10.119], [0.011, 11.258, -10.02], [-4.079, 5.617, -9.981], [2.031, 1.537, -9.805], [4.075, 4.363, -8.121], [-2.02, 8.483, -8.102], [-0.022, 4.307, -8.056], [0.012, 9.883, -8.007], [2.021, 8.496, -8.007], [-1.999, 2.823, -8.046], [-4.023, 4.219, -7.99], [2.037, 2.975, -7.888], [2.007, 7.095, -6.02], [-2.007, 7.095, -6.02], [6.02, 7.095, -6.02], [-6.02, 7.095, -6.02], [-4.013, 5.676, -6.02], [0.0, 0.0, -6.02], [0.0, 5.676, -6.02], [4.013, 5.676, -6.02], [-4.013, 4.257, -4.013], [0.0, 9.932, -4.013], [0.0, 4.257, -4.013], [4.013, 4.257, -4.013], [-2.007, 8.514, -4.013], [2.007, 2.838, -4.013], [2.007, 8.514, -4.013], [-2.007, 2.838, -4.013], [-2.007, 7.095, -2.007], [-6.02, 7.095, -2.007], [2.007, 7.095, -2.007], [6.02, 7.095, -2.007], [-8.027, 5.676, -2.007], [4.013, 5.676, -2.007], [-4.013, 5.676, -2.007], [0.0, 5.676, -2.007], [0.0, 9.932, 0.0], [4.013, 4.257, 0.0], [-4.013, 4.257, 0.0], [0.0, 4.257, 0.0], [2.007, 2.838, 0.0], [-2.007, 2.838, 0.0], [-2.007, 8.514, 0.0], [2.007, 8.514, 0.0], [-6.02, 7.095, 2.007], [6.02, 7.095, 2.007], [-2.007, 7.095, 2.007], [2.007, 7.095, 2.007], [4.013, 5.676, 2.007], [0.0, 5.676, 2.007], [-8.027, 5.676, 2.007], [-4.013, 5.676, 2.007], [4.013, 4.257, 4.013], [0.0, 4.257, 4.013], [0.0, 9.932, 4.013], [-4.013, 4.257, 4.013], [-2.007, 2.838, 4.013], [2.007, 8.514, 4.013], [2.007, 2.838, 4.013], [-2.007, 8.514, 4.013], [6.02, 7.095, 6.02], [2.007, 7.095, 6.02], [-6.02, 7.095, 6.02], [-2.007, 7.095, 6.02], [0.0, 5.676, 6.02], [-4.013, 5.676, 6.02], [4.013, 5.676, 6.02], [0.0, 0.0, 6.02], [-2.003, 8.52, 7.98], [2.032, 2.913, 7.979], [4.045, 4.286, 8.007], [-4.069, 4.225, 7.996], [0.062, 9.888, 8.051], [-0.022, 4.263, 8.03], [-2.032, 2.859, 8.024], [2.032, 8.377, 8.179], [-2.178, 7.12, 9.981], [2.072, 1.577, 10.006], [-4.159, 5.602, 9.997], [-0.106, 5.704, 10.037], [-7.921, 5.74, 10.044], [6.042, 7.089, 10.025], [4.174, 5.456, 10.185], [2.049, 6.93, 10.38], [-2.886, 9.069, 11.44], [-2.464, 4.656, 11.671], [0.341, 2.321, 12.111], [2.837, 2.733, 12.314], [0.043, 4.935, 12.436], [0.496, 11.064, 12.454], [-2.212, 2.112, 12.413], [1.711, 7.058, 13.0], [-4.606, 4.3, 13.06], [-1.112, 9.279, 13.242], [4.088, 5.442, 13.344], [-3.184, 6.205, 13.677], [-5.791, 6.63, 14.125], [1.823, 4.5, 14.244], [-1.767, 3.994, 14.189], [-3.447, 8.758, 14.319], [-0.664, 6.84, 14.255], [1.246, 9.385, 14.329], [6.621, 6.06, 14.312], [3.941, 7.726, 14.344], [0.268, 2.444, 14.961], [-4.517, 4.256, 15.88], [-1.067, 9.155, 15.969], [1.623, 7.171, 15.968], [4.262, 5.376, 16.033], [-2.85, 6.658, 16.135], [-0.146, 4.76, 16.229], [2.554, 2.742, 16.26], [-7.295, 5.852, 16.232], [-2.034, 2.253, 16.275], [1.291, 9.314, 17.398], [3.732, 7.616, 17.415], [-3.215, 8.92, 17.468], [-0.603, 7.0, 17.448], [6.463, 5.66, 17.467], [2.099, 4.997, 17.484], [-2.398, 4.499, 17.527], [-5.047, 6.229, 17.535], [0.272, 2.478, 17.635], [-2.026, 2.224, 18.803], [-0.151, 4.756, 18.792], [1.606, 7.154, 18.706], [-7.299, 5.9, 18.773], [2.568, 2.811, 18.801], [4.261, 5.436, 18.715], [-4.584, 4.068, 18.689], [-2.83, 6.706, 18.745], [-0.962, 9.194, 18.684], [6.512, 5.685, 20.09], [0.272, 2.498, 20.128], [2.068, 5.013, 20.116], [1.229, 9.401, 20.062], [-5.046, 6.276, 20.09], [-3.224, 8.903, 20.08], [3.805, 7.571, 20.105], [-2.399, 4.44, 20.106], [-0.595, 6.974, 20.078], [-2.0, 2.204, 21.458], [-0.17, 4.758, 21.441], [1.624, 7.211, 21.463], [-7.3, 5.925, 21.391], [2.56, 2.817, 21.41], [4.274, 5.404, 21.465], [-4.606, 4.075, 21.456], [-2.819, 6.671, 21.391], [-0.979, 9.186, 21.439]]}}, {"contact_face": "(001)", "contact_strains_percent": [5.1, -0.9], "area_angstrom2": 91.1, "formula": "Cu36Ge101Ti49", "electron_barrier_eV": 0.37, "hole_barrier_eV": 0.28, "interface_energy_J_per_m2": -0.13, "rough_electron_barriers_at_the_semiconductors_upper_and_lower_faces_from_the_field_in_its_middle_eV": [0.27, 0.47], "depth_of_the_deepest_atom_whose_bonding_differs_from_the_bulks_angstrom": 4.2, "k_mesh": [4, 2, 1], "largest_force_eV_per_angstrom": 0.081, "relaxation_settled": true, "thickest_mixed_layer_angstrom": 4.0, "contact_atoms": 85, "contact_atoms_over_3.6_angstrom_from_the_semiconductors": 42, "structure_from_the_learned_potential": {"lattice_angstrom": [[4.013, 5.676, 0.0], [-12.04, 5.676, 0.0], [-1.057, -1.712, 37.391]], "species": ["Cu", "Cu", "Cu", "Cu", "Cu", "Cu", "Cu", "Cu", "Cu", "Ti", "Ti", "Ti", "Ti", "Ti", "Ti", "Ti", "Ti", "Ti", "Ge", "Ge", "Ge", "Ti", "Ti", "Ti", "Ti", "Ge", "Ti", "Ti", "Ti", "Ti", "Ge", "Ge", "Ge", "Ge", "Ge", "Ge", "Ge", "Ge", "Ti", "Ti", "Ge", "Ti", "Ge", "Ge", "Ge", "Ge", "Ge", "Ge", "Ge", "Ge", "Ge", "Ge", "Ge", "Ge", "Ge", "Ge", "Ge", "Ge", "Ge", "Ge", "Ge", "Ge", "Ge", "Ge", "Ge", "Ge", "Ge", "Ge", "Ge", "Ge", "Ge", "Ge", "Ge", "Ge", "Ge", "Ge", "Ge", "Ge", "Ge", "Ge", "Ge", "Ge", "Ge", "Ge", "Ge", "Ge", "Ge", "Ge", "Ge", "Ge", "Ge", "Ge", "Ge", "Ge", "Ge", "Ge", "Ge", "Ge", "Ge", "Ge", "Ge", "Ge", "Ge", "Ge", "Ge", "Ge", "Ge", "Ge", "Ge", "Ge", "Ge", "Ge", "Ge", "Ge", "Ge", "Ge", "Ge", "Ge", "Ge", "Ti", "Ge", "Ge", "Ti", "Ti", "Ge", "Ge", "Ge", "Ge", "Ge", "Ge", "Ge", "Ge", "Ti", "Ti", "Ti", "Ti", "Ti", "Ti", "Ti", "Ti", "Ge", "Ti", "Ti", "Ti", "Ti", "Ti", "Ti", "Ti", "Ti", "Ti", "Cu", "Cu", "Cu", "Cu", "Cu", "Cu", "Cu", "Cu", "Cu", "Cu", "Cu", "Cu", "Cu", "Cu", "Cu", "Cu", "Cu", "Cu", "Ti", "Ti", "Ti", "Ti", "Ti", "Ti", "Ti", "Ti", "Ti", "Cu", "Cu", "Cu", "Cu", "Cu", "Cu", "Cu", "Cu", "Cu"], "cartesian_positions_angstrom": [[2.963, 3.885, -16.453], [-9.969, 6.934, -16.427], [-6.472, 5.796, -16.394], [-0.545, 5.064, -16.385], [-3.734, 5.65, -16.426], [-0.927, 1.883, -16.378], [-6.383, 9.47, -16.324], [-3.208, 8.829, -16.388], [0.164, 7.744, -16.371], [-2.394, 3.875, -15.126], [-7.729, 7.748, -15.071], [1.358, 6.032, -14.967], [-4.782, 7.436, -14.964], [-4.533, 10.487, -14.887], [-5.246, 3.98, -15.056], [1.02, 3.276, -14.928], [-1.87, 6.779, -14.827], [-7.907, 11.021, -14.629], [-9.907, 6.783, -14.033], [-1.074, 2.095, -13.854], [-6.412, 5.887, -13.608], [0.215, 7.915, -13.297], [-3.143, 8.927, -13.039], [-3.798, 5.155, -12.981], [-0.479, 4.854, -13.084], [-8.91, 9.0, -13.049], [-6.162, 8.689, -12.983], [2.294, 5.85, -12.185], [0.801, 2.109, -12.028], [-8.5, 6.342, -11.991], [-1.953, 6.756, -12.224], [-7.144, 10.789, -11.865], [-5.021, 3.49, -11.344], [-1.816, 3.01, -11.432], [-6.019, 7.149, -10.969], [0.768, 4.297, -10.64], [-3.11, 8.083, -10.269], [-4.33, 5.54, -10.153], [-8.774, 9.017, -10.409], [-5.352, 9.683, -10.176], [3.286, 6.38, -9.791], [-1.769, 5.211, -9.997], [-10.194, 6.788, -9.794], [-7.749, 6.145, -9.48], [-1.961, 2.564, -8.28], [0.184, 6.824, -10.763], [-6.296, 8.188, -8.285], [-8.03, 10.076, -8.121], [-1.929, 8.478, -8.061], [1.945, 2.89, -7.98], [-3.914, 4.216, -8.052], [-3.985, 9.864, -7.933], [-0.116, 4.254, -8.073], [-6.02, 7.095, -6.02], [-2.007, 7.095, -6.02], [-10.033, 7.095, -6.02], [-2.007, 1.419, -6.02], [-8.027, 5.676, -6.02], [-4.013, 5.676, -6.02], [0.0, 0.0, -6.02], [0.0, 5.676, -6.02], [-8.027, 4.257, -4.013], [-4.013, 4.257, -4.013], [-8.027, 9.932, -4.013], [0.0, 4.257, -4.013], [-6.02, 8.514, -4.013], [-6.02, 2.838, -4.013], [2.007, 2.838, -4.013], [-2.007, 2.838, -4.013], [-6.02, 7.095, -2.007], [-2.007, 7.095, -2.007], [-10.033, 7.095, -2.007], [-2.007, 1.419, -2.007], [-8.027, 5.676, -2.007], [-4.013, 5.676, -2.007], [0.0, 0.0, -2.007], [0.0, 5.676, -2.007], [-8.027, 4.257, 0.0], [-4.013, 4.257, 0.0], [-8.027, 9.932, 0.0], [0.0, 4.257, 0.0], [-6.02, 8.514, 0.0], [-6.02, 2.838, 0.0], [2.007, 2.838, 0.0], [-2.007, 2.838, 0.0], [-6.02, 7.095, 2.007], [-2.007, 7.095, 2.007], [-10.033, 7.095, 2.007], [-2.007, 1.419, 2.007], [-8.027, 5.676, 2.007], [-4.013, 5.676, 2.007], [0.0, 0.0, 2.007], [0.0, 5.676, 2.007], [-8.027, 4.257, 4.013], [-4.013, 4.257, 4.013], [-8.027, 9.932, 4.013], [0.0, 4.257, 4.013], [-6.02, 8.514, 4.013], [-6.02, 2.838, 4.013], [2.007, 2.838, 4.013], [-2.007, 2.838, 4.013], [-6.02, 7.095, 6.02], [-2.007, 7.095, 6.02], [-10.033, 7.095, 6.02], [-2.007, 1.419, 6.02], [-8.027, 5.676, 6.02], [-4.013, 5.676, 6.02], [0.0, 0.0, 6.02], [0.0, 5.676, 6.02], [-4.002, 4.201, 7.907], [-8.119, 9.848, 7.982], [-6.054, 8.537, 8.023], [-2.035, 8.468, 8.093], [-8.043, 4.3, 8.128], [-1.934, 2.812, 8.114], [-10.247, 8.183, 8.158], [-0.203, 4.734, 8.334], [-3.911, 5.954, 9.694], [-1.404, 6.493, 9.682], [1.938, 4.365, 9.85], [-7.686, 11.274, 9.978], [-6.022, 7.142, 10.041], [-0.253, 2.41, 10.09], [-4.196, 3.12, 10.259], [-7.938, 5.456, 10.378], [-9.508, 7.415, 10.476], [1.353, 6.9, 10.621], [-2.387, 8.42, 11.53], [-2.855, 4.962, 11.661], [0.141, 4.387, 11.71], [-5.67, 8.933, 11.746], [-8.32, 9.495, 11.792], [-10.434, 5.624, 12.29], [-7.476, 7.144, 12.522], [-0.906, 6.544, 12.575], [-1.765, 2.917, 12.631], [-4.291, 6.938, 12.699], [2.246, 5.716, 12.711], [1.635, 2.594, 12.768], [-7.678, 4.444, 12.852], [-4.676, 3.778, 13.19], [0.326, 4.355, 14.384], [-8.573, 9.563, 14.423], [-2.813, 5.167, 14.409], [-5.587, 8.86, 14.407], [-2.423, 8.047, 14.461], [-0.157, 1.353, 14.501], [-9.032, 6.209, 14.534], [-6.023, 5.754, 14.576], [-3.27, 1.88, 14.593], [1.797, 2.4, 15.816], [2.054, 5.699, 15.842], [-1.59, 3.359, 15.847], [-0.894, 6.073, 15.854], [-7.601, 4.148, 15.862], [-7.414, 7.705, 15.871], [-4.297, 7.096, 15.874], [-6.926, 10.895, 15.892], [-4.703, 3.878, 15.898], [-0.27, 1.474, 17.086], [-8.7, 9.584, 17.105], [-8.872, 6.041, 17.128], [-3.356, 1.984, 17.124], [0.47, 4.178, 17.086], [-2.202, 7.91, 17.094], [-2.949, 5.242, 17.071], [-5.636, 9.01, 17.089], [-6.122, 5.828, 17.136], [-1.571, 3.286, 18.443], [2.031, 5.764, 18.448], [1.758, 2.356, 18.399], [-4.687, 3.892, 18.424], [-0.923, 6.09, 18.439], [-7.605, 4.197, 18.441], [-4.27, 7.043, 18.451], [-6.935, 10.851, 18.447], [-7.373, 7.698, 18.48], [-0.249, 1.493, 19.791], [-8.78, 9.606, 19.846], [-8.865, 5.997, 19.748], [-3.403, 2.019, 19.738], [0.516, 4.136, 19.814], [-2.176, 7.897, 19.739], [-2.96, 5.23, 19.833], [-5.624, 9.028, 19.832], [-6.134, 5.85, 19.827]]}, "structure_relaxed_in_r2scan": {"lattice_angstrom": [[4.013, 5.676, 0.0], [-12.04, 5.676, 0.0], [-1.105, -1.635, 37.351]], "species": ["Cu", "Cu", "Cu", "Cu", "Cu", "Cu", "Cu", "Cu", "Cu", "Ti", "Ti", "Ti", "Ti", "Ti", "Ti", "Ti", "Ti", "Ti", "Ge", "Ge", "Ge", "Ti", "Ti", "Ti", "Ti", "Ge", "Ti", "Ti", "Ti", "Ti", "Ge", "Ge", "Ge", "Ge", "Ge", "Ge", "Ge", "Ge", "Ti", "Ti", "Ge", "Ti", "Ge", "Ge", "Ge", "Ge", "Ge", "Ge", "Ge", "Ge", "Ge", "Ge", "Ge", "Ge", "Ge", "Ge", "Ge", "Ge", "Ge", "Ge", "Ge", "Ge", "Ge", "Ge", "Ge", "Ge", "Ge", "Ge", "Ge", "Ge", "Ge", "Ge", "Ge", "Ge", "Ge", "Ge", "Ge", "Ge", "Ge", "Ge", "Ge", "Ge", "Ge", "Ge", "Ge", "Ge", "Ge", "Ge", "Ge", "Ge", "Ge", "Ge", "Ge", "Ge", "Ge", "Ge", "Ge", "Ge", "Ge", "Ge", "Ge", "Ge", "Ge", "Ge", "Ge", "Ge", "Ge", "Ge", "Ge", "Ge", "Ge", "Ge", "Ge", "Ge", "Ge", "Ge", "Ge", "Ge", "Ge", "Ti", "Ge", "Ge", "Ti", "Ti", "Ge", "Ge", "Ge", "Ge", "Ge", "Ge", "Ge", "Ge", "Ti", "Ti", "Ti", "Ti", "Ti", "Ti", "Ti", "Ti", "Ge", "Ti", "Ti", "Ti", "Ti", "Ti", "Ti", "Ti", "Ti", "Ti", "Cu", "Cu", "Cu", "Cu", "Cu", "Cu", "Cu", "Cu", "Cu", "Cu", "Cu", "Cu", "Cu", "Cu", "Cu", "Cu", "Cu", "Cu", "Ti", "Ti", "Ti", "Ti", "Ti", "Ti", "Ti", "Ti", "Ti", "Cu", "Cu", "Cu", "Cu", "Cu", "Cu", "Cu", "Cu", "Cu"], "cartesian_positions_angstrom": [[2.902, 3.852, -16.439], [-9.961, 6.829, -16.39], [-6.505, 5.753, -16.35], [-0.538, 5.012, -16.368], [-3.725, 5.581, -16.357], [-0.974, 1.757, -16.387], [-6.377, 9.38, -16.29], [-3.209, 8.75, -16.302], [0.15, 7.69, -16.309], [-2.391, 3.788, -15.13], [-7.787, 7.713, -15.034], [1.392, 5.89, -14.905], [-4.825, 7.362, -14.905], [-4.555, 10.456, -14.825], [-5.293, 3.984, -14.887], [0.922, 3.138, -15.002], [-1.839, 6.743, -14.802], [-7.874, 10.978, -14.702], [-9.962, 6.753, -13.959], [-1.081, 2.015, -13.849], [-6.464, 5.882, -13.51], [0.253, 7.9, -13.279], [-3.332, 8.77, -12.991], [-3.657, 5.204, -13.047], [-0.448, 4.8, -13.189], [-9.006, 9.094, -13.093], [-6.278, 8.688, -12.975], [2.327, 5.859, -12.111], [0.772, 2.16, -11.96], [-8.525, 6.476, -11.927], [-1.858, 6.744, -12.181], [-7.142, 10.85, -11.859], [-5.237, 3.726, -11.658], [-1.879, 3.133, -11.459], [-6.029, 7.238, -10.9], [0.686, 4.384, -10.628], [-3.149, 7.983, -10.26], [-4.346, 5.516, -10.194], [-8.79, 9.053, -10.426], [-5.369, 9.743, -10.143], [3.267, 6.412, -9.763], [-1.758, 5.27, -9.925], [-10.189, 6.854, -9.732], [-7.747, 6.143, -9.443], [-1.946, 2.592, -8.253], [0.217, 6.848, -10.732], [-6.299, 8.212, -8.267], [-8.027, 10.103, -8.124], [-1.949, 8.473, -8.06], [1.961, 2.925, -7.929], [-3.964, 4.232, -8.07], [-3.983, 9.869, -7.928], [-0.099, 4.268, -8.052], [-6.02, 7.095, -6.02], [-2.007, 7.095, -6.02], [-10.033, 7.095, -6.02], [-2.007, 1.419, -6.02], [-8.027, 5.676, -6.02], [-4.013, 5.676, -6.02], [0.0, 0.0, -6.02], [0.0, 5.676, -6.02], [-8.027, 4.257, -4.013], [-4.013, 4.257, -4.013], [-8.027, 9.932, -4.013], [0.0, 4.257, -4.013], [-6.02, 8.514, -4.013], [-6.02, 2.838, -4.013], [2.007, 2.838, -4.013], [-2.007, 2.838, -4.013], [-6.02, 7.095, -2.007], [-2.007, 7.095, -2.007], [-10.033, 7.095, -2.007], [-2.007, 1.419, -2.007], [-8.027, 5.676, -2.007], [-4.013, 5.676, -2.007], [0.0, 0.0, -2.007], [0.0, 5.676, -2.007], [-8.027, 4.257, 0.0], [-4.013, 4.257, 0.0], [-8.027, 9.932, 0.0], [0.0, 4.257, 0.0], [-6.02, 8.514, 0.0], [-6.02, 2.838, 0.0], [2.007, 2.838, 0.0], [-2.007, 2.838, 0.0], [-6.02, 7.095, 2.007], [-2.007, 7.095, 2.007], [-10.033, 7.095, 2.007], [-2.007, 1.419, 2.007], [-8.027, 5.676, 2.007], [-4.013, 5.676, 2.007], [0.0, 0.0, 2.007], [0.0, 5.676, 2.007], [-8.027, 4.257, 4.013], [-4.013, 4.257, 4.013], [-8.027, 9.932, 4.013], [0.0, 4.257, 4.013], [-6.02, 8.514, 4.013], [-6.02, 2.838, 4.013], [2.007, 2.838, 4.013], [-2.007, 2.838, 4.013], [-6.02, 7.095, 6.02], [-2.007, 7.095, 6.02], [-10.033, 7.095, 6.02], [-2.007, 1.419, 6.02], [-8.027, 5.676, 6.02], [-4.013, 5.676, 6.02], [0.0, 0.0, 6.02], [0.0, 5.676, 6.02], [-3.99, 4.162, 7.887], [-8.146, 9.779, 7.911], [-6.059, 8.533, 8.007], [-2.053, 8.486, 8.066], [-8.055, 4.32, 8.113], [-1.89, 2.786, 8.104], [-10.381, 8.176, 8.171], [-0.225, 4.737, 8.322], [-3.948, 5.933, 9.677], [-1.47, 6.515, 9.631], [1.969, 4.562, 9.824], [-7.541, 11.229, 9.787], [-6.055, 7.141, 10.021], [-0.196, 2.339, 10.059], [-4.256, 3.17, 10.29], [-7.961, 5.511, 10.342], [-9.471, 7.557, 10.457], [1.34, 6.983, 10.537], [-2.473, 8.453, 11.508], [-2.892, 4.94, 11.652], [0.12, 4.358, 11.648], [-5.723, 8.924, 11.734], [-8.409, 9.627, 11.76], [-10.401, 5.668, 12.134], [-7.566, 7.203, 12.556], [-0.978, 6.511, 12.538], [-1.746, 2.929, 12.645], [-4.326, 6.96, 12.702], [2.042, 5.748, 12.751], [1.616, 2.61, 12.781], [-7.75, 4.477, 12.838], [-4.774, 3.837, 13.154], [0.226, 4.376, 14.346], [-8.618, 9.569, 14.388], [-2.892, 5.162, 14.398], [-5.625, 8.862, 14.394], [-2.471, 8.069, 14.442], [-0.188, 1.3, 14.412], [-9.165, 6.234, 14.458], [-6.094, 5.781, 14.542], [-3.354, 1.887, 14.523], [1.7, 2.455, 15.76], [1.978, 5.702, 15.784], [-1.639, 3.32, 15.802], [-0.98, 6.095, 15.844], [-7.686, 4.198, 15.835], [-7.475, 7.699, 15.839], [-4.336, 7.093, 15.86], [-6.98, 10.854, 15.888], [-4.766, 3.887, 15.892], [-0.324, 1.457, 17.033], [-8.776, 9.58, 17.069], [-8.945, 6.061, 17.096], [-3.423, 1.983, 17.082], [0.395, 4.195, 17.047], [-2.267, 7.934, 17.083], [-3.011, 5.235, 17.06], [-5.67, 8.979, 17.084], [-6.161, 5.836, 17.121], [-1.624, 3.296, 18.399], [1.964, 5.749, 18.398], [1.687, 2.353, 18.358], [-4.755, 3.884, 18.426], [-0.989, 6.105, 18.439], [-7.656, 4.216, 18.443], [-4.298, 7.053, 18.465], [-6.982, 10.834, 18.437], [-7.443, 7.688, 18.455], [-0.332, 1.467, 19.746], [-8.826, 9.596, 19.826], [-8.941, 6.019, 19.754], [-3.43, 2.008, 19.709], [0.436, 4.142, 19.78], [-2.229, 7.914, 19.806], [-3.017, 5.23, 19.829], [-5.673, 9.004, 19.838], [-6.169, 5.854, 19.825]]}}], "notes_on_the_results": {"notes": ["at electron barriers under 0.28 eV the Fermi level is inside r²SCAN's own conduction band, whose electrons may hold the barrier up", "in all of its cells the two crystals have mixed, so the interface isn't abrupt: the barrier there is that of the mixed layer found, and not of the contact's own crystal and face, and the interface energy includes the heat of that reaction, as far as this thin cell and short search let it go", "the search could add or remove atoms at the chemical potentials given, as if from a reservoir, and the interface energy includes what that gained; had the two crystals been their only source, with pure elements left over, the same cells would give 0.19 J/m², or less if those elements reacted in turn"]}, "run_times": ["structure search with the learned potential PET-MAD, 3 runs (186 to 279 atoms): 1,580 to 2,064 s each on 16 vCPUs (AMD EPYC).", "r²SCAN relaxation in our DFT code, 2 runs (191 to 279 atoms): 195 to 554 s each on 60 vCPUs (AMD EPYC, Intel Xeon).", "r²SCAN single point in our DFT code (279 atoms): 1,719 s on 60 vCPUs (AMD EPYC).", "r²SCAN single point in our DFT code, 2 runs (186 to 191 atoms): 188 to 376 s each on 60 vCPUs (AMD EPYC).", "r²SCAN relaxation in our DFT code (186 atoms): 631 s on 16 vCPUs (AMD EPYC)."]}